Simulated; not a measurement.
{"formula": "VAsO2", "space_group": "C2/m", "property": "altermagnetism and spin splitting", "method": {"name": "r²SCAN+U (U = 1 eV on V)", "program": "dft", "known_error": "Its classing of a given order agreed with a second analysis for all 137 antiferromagnets in our tests, so it is as sure as the calculated order and structure."}, "notes": ["The remaining notes are on the crystal's structure and ground state.", "r²SCAN+U can choose the wrong magnetic order, or give one to a crystal that really has none.", "With a U, an order of the d orbitals can distort a crystal far more than it really does."], "caution": "The crystal's structure or ground state is in some doubt; see the notes after the results.", "values": {"is_altermagnet": false, "largest_spin_moment_within_a_sphere_μB": 1.54}, "structure": {"cell": {"a": 5.253, "b": 2.967, "c": 6.52, "beta": 104.53}, "sites": [["V", "2a", 0, 0, 0], ["As", "2d", 0, 0.5, 0.5], ["O", "4i", 0.3916, 0, 0.166]], "relaxed_in": "r²SCAN+U (U = 1 eV on V)", "starting_structure": "a calculated one from the Alexandria database"}, "ground_state": {"method": "r²SCAN+U", "program": "dft", "energy_above_hull_meV_per_atom": 218, "magnetic_order": "antiferromagnetic"}, "notes_on_the_results": {"notes": ["In the calculated order, spins are parallel out to 2.97 Å, and opposed in all of the V–V pairs at 3.02 Å. The real crystal's pattern can be another.", "It isn't an altermagnet, since a translation takes one spin's atoms to the other's, which makes the two spins' bands the same at every k-point. None of the orders that were searched is one.", "The remaining notes are on the crystal's structure and ground state.", "The crystal's relaxation began in space group R-3m with 4 atoms in the primitive cell, and didn't keep that symmetry.", "The crystal comes out as a metal with its U, which suits insulators: a U favours moments, and an order of charges or orbitals that would open a gap can be missed."]}}